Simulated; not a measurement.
{"formula": "Tb2S3", "space_group": "Pnma", "property": "point defect", "of": {"defect": "interstitial Li"}, "method": {"name": "r²SCAN supercell at one k-point, searched from several starting structures in PBEsol, corrected for its size, and set against HSE06's band edges", "program": "VASP 6.6.1, with our DFT code for the band edges and the permittivity, and pydefect 0.10.1 for the correction"}, "notes": ["Charges from +1 to −1 were calculated, in a supercell of 60 atoms whose images lie 10.5 Å apart. There, at one mean-value k-point, away from Γ, VASP relaxed eight defect structures with PBEsol, and then, with r²SCAN, the best at each charge that the defect held. A relaxation stops, often at its first step in the second functional, once it is predicted to gain under 4 meV more in the first or 8 meV in the second, and that gain is counted. One that runs out of steps may have up to 50 meV left. The size correction (after Kumagai and Oba) uses a static permittivity of 16.9 to 18.4 by axis.", "Aligned by the mean electrostatic potential, HSE06's valence-band top lies 0.35 eV below r²SCAN's, and its conduction-band bottom 0.08 eV above r²SCAN's, whose gap is 0.90 eV with the supercell's settings. The 4f electrons of Tb are held in the core, so any band edge, level or trapping that they would bring is left out. Unless it is said below, a deep level stays put while those edges move, so its depth changes by that edge's shift.", "Only its likeliest places were calculated, so a lower one may have been missed. Only the nearest neighbours are listed, so longer bonds may be left out.", "The remaining notes are on the crystal's structure and ground state.", "Tb is calculated as trivalent, with its 4f electrons held in the core, so their moment and levels are left out. Its PAW file is pslibrary's, regenerated with an added f projector that was set by agreement with VASP."], "caution": "Some of these results are doubtful; see the notes after them.", "structure": {"cell": {"a": 10.676, "b": 3.886, "c": 10.503}, "sites": [["Tb", "4c", 0.01, 0.25, 0.1866], ["Tb", "4c", 0.1919, 0.25, 0.504], ["S", "4c", 0.1193, 0.25, 0.9444], ["S", "4c", 0.2724, 0.25, 0.1961], ["S", "4c", 0.454, 0.25, 0.8731]], "relaxed_in": "r²SCAN", "starting_structure": "a calculated one from the Materials Project"}, "values": {"host_band_gap_eV": 1.32, "stable_charges": [1, 0], "transition_levels": [{"charges": "+1/0", "above_valence_band_eV": 1.3, "below_conduction_band_eV": 0.02, "kind": "shallow donor"}], "formation_energy_with_fermi_level_at_valence_band_top_eV": {"+1": -1.44, "0": -0.13}, "formation_energy_with_fermi_level_in_mid_gap_eV": -0.77, "growth_for_these_energies": {"favours_the_defect": "most", "chemical_potentials_from_elements_at_0_K_eV": {"Li": -1.17}, "in_equilibrium_with": ["solid Tb₅S₇ from the Materials Project", "solid LiTbS₂ from the Materials Project"]}}, "ground_state": {"method": "r²SCAN", "program": "our DFT code", "energy_above_hull_meV_per_atom": 0, "magnetic_order_without_4f_moments": "none"}, "notes_on_the_results": {"notes": ["Its formation energy is below zero at every Fermi level, so either the crystal takes up this defect in bulk, or a competing phase that would limit it isn't listed.", "The level (+1/0) is shallow: no deeper state of its electron was found by a search that began in PBEsol, and a hydrogen-like model with a calculated band mass of 0.45 free-electron masses binds it by roughly 0.02 eV.", "At a charge of +1, it has 4 S at 2.24 to 2.31 Å.", "From its element at 0 K, whatever else that would form, it costs 1.17 eV less.", "The remaining notes are on the crystal's structure and ground state.", "At its size, the gap in r²SCAN is typically 20 to 40% too narrow, by our tests, and can be under half the real one."], "on_the_method": {"known_error": "This sort of defect wasn't checked systematically, but donors' levels deeper than 0.1 eV were 0.4 eV from measured ones on average, and anion vacancies' 0.6 eV; formation energies were 0.5 eV off for Schottky and Frenkel pairs, nearly all in halides, and a like calculation of neutral oxygen vacancies was 0.8 eV off."}}, "run_times": {"this_property": ["Our DFT code, r²SCAN single point (20 atoms, 24 k-points): 10 s on 4 vCPUs (AMD EPYC).", "Our DFT code, HSE06 single point (20 atoms, 32 k-points): 84 s on 32 vCPUs (AMD EPYC).", "Our DFT code, r²SCAN single point with band energies (20 atoms, 48 k-points, bands at 4 k-points): 20 s on 4 vCPUs (AMD EPYC).", "Our DFT code, r²SCAN DFPT Γ-point phonons, permittivity and Born charges with their ground state (20 atoms, 72 k-points, 432-point k-mesh for the field's response in a reduced basis): 13 min on 16 vCPUs (AMD EPYC).", "pydefect, finite-size charge corrections, 8 runs: 2 to 3 s each on 4 vCPUs (AMD EPYC), summing to 22 s.", "Its runs, timed or not, include those on the perfect crystal, and any on an element, but not those behind its hull of competing phases."]}}